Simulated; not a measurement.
{"formula": "LaScMgZn", "space_group": "P4mm", "property": "orbital make-up of the electronic states", "method": {"name": "r²SCAN, with Löwdin's projections of the states", "program": "our DFT code", "known_error": "In our tests on 61 crystals, our DFT code and VASP agreed within 0.05 eV on a centre and 1 point on a share nine times in ten, but another choice of orbitals often changes a share by 10 to 60% of itself, and typically moves a centre by 0.1 eV, or by 0.3 for an early metal's d and 0.7 for a metal's p."}, "notes": ["Our DFT code projects the states on free atoms' orbitals, made orthogonal by Löwdin's method, and our own script averages over energy, so counts and shares are approximate.", "A shell's centre is the mean energy of the middle 80% of its filled states, over all its element's atoms, and its marks are the means around their 10% and 90% points. Its count includes its share of the bonds, so a formally empty shell has one too.", "In our tests against measurement (in arXiv:1505.05245 and arXiv:2007.11150), r²SCAN put the d states of Zn and Cd 1.6 to 3.2 eV too high.", "Energies are from the Fermi level, and states are counted down to −12 eV, or −17 for La 5d, Sc 3d and Zn 3d. A shell may have gaps between its marks, so its centre is a mean and needn't be a level. Weight in a distant band can pull a mark far out, and the centre too.", "Densities of states are of both spins, and are converged to about 5%, except beside narrow peaks and in dips. Those at the Fermi level are averaged over about 0.1 eV, so beside a steep edge they take in its tail.", "The rest of the states lies in shells that aren't named, such as most elements' outer s, or in no orbital, as between the atoms. Most metals' empty p shells aren't projected on, so their neighbours' counts and shares take in part of that weight.", "The d shells of La and Sc are wide enough to take in part of the neighbours' states, so their weight in the filled states and at the Fermi level can be too high.", "The f shell of La is empty in the free atom, so its count is mixed in from other states, and its weight in the filled states and at the Fermi level depends much on the projection."], "caution": "The crystal's structure or ground state is in some doubt; see the notes after the results.", "values": {"filled_shells": {"La 5d": {"electrons_per_atom": 2.8, "centre_eV": -1.28, "lower_mark_eV": -3.7, "upper_mark_eV": -0.2}, "La 4f": {"electrons_per_atom": 0.1, "centre_eV": -0.79, "lower_mark_eV": -2.8, "upper_mark_eV": -0.1}, "Sc 3d": {"electrons_per_atom": 2.1, "centre_eV": -1.19, "lower_mark_eV": -3.6, "upper_mark_eV": -0.2}, "Zn 3d": {"electrons_per_atom": 9.9, "centre_eV": -7.17, "lower_mark_eV": -7.2, "upper_mark_eV": -7.1}}, "states_at_the_fermi_level_per_eV_per_atom": 0.88, "mean_states_per_eV_per_atom_in_ranges_from_the_fermi_level": {"−1.5 to 0 eV": 0.8, "−0.3 to 0 eV": 0.98, "0 to 0.3 eV": 0.77, "0 to 1.5 eV": 1.1}, "shares_at_the_fermi_level_percent": {"Sc 3d": 36, "La 5d": 35, "La 4f": 4, "Zn 3d": 1, "the rest": 25}, "states_at_the_fermi_level_per_eV_per_atom_of_its_element": {"La 5d": 1.22, "La 4f": 0.13, "Sc 3d": 1.25, "Zn 3d": 0.019}}, "structure": {"cell": {"a": 3.548, "c": 7.841}, "sites": [["La", "1a", 0, 0, 0], ["Sc", "1a", 0, 0, 0.4424], ["Mg", "1b", 0.5, 0.5, 0.6853], ["Zn", "1b", 0.5, 0.5, 0.2716]], "relaxed_in": "r²SCAN", "starting_structure": "a calculated one from the Alexandria database"}, "ground_state": {"method": "r²SCAN", "program": "our DFT code", "energy_above_hull_meV_per_atom": 60, "magnetic_order": "ferromagnetic", "kind_of_order_is_decided_in_this_method": false}, "notes_on_the_results": {"notes": ["Within 1.5 eV of the Fermi level the density of states, per eV and atom and averaged over about 0.1 eV, is highest (1.68) at +1.25 eV. Within 1.5 eV of the Fermi level it is lowest (0.54) at +0.65 eV.", "The remaining notes are on the crystal's structure and ground state.", "The magnetic order is undecided, since a rougher run with opposed spins, which are slight within the atomic spheres, ended near or below parallel spins and wasn't followed up. DFT often gives a metal weak moments that the real one lacks, so this one's may not be real."]}, "run_times": {"this_property": ["Our DFT code, r²SCAN single point with density of states, 2 runs (4 atoms, 3,249-point k-mesh for the density of states, spin-polarised): 31 s (500 k-points) and 50 s (1,575 k-points) on 16 vCPUs (AMD EPYC)."]}}